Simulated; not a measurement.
{"formula": "Ta3Fe8In", "space_group": "P3m1", "property": "magnetic moments under pressure", "method": {"name": "r²SCAN, from cells of slightly less and more volume with the shape and atoms relaxed, at 0 K", "program": "dft", "known_error": "In our tests of r²SCAN on three strongly magnetic metals, the net moment's fall with pressure was within 12% of the measured one in two of them, but three times too small in YFe₂, and in 29 crystals whose d ln m/d ln V was 1 or more, another meta-GGA found no magnetic order in half, and typically differed by a factor of two in the rest."}, "notes": ["The values leave out spin–orbit coupling.", "The remaining notes are on the crystal's structure and ground state.", "r²SCAN puts the magnetic metals Cr, Fe and Co too low in energy beside many of their compounds, so one that has been made can seem unstable, most of all where that element is among its competing phases.", "r²SCAN can give a metal moments that are too large, or that the real one lacks, and can choose the wrong order."], "structure": {"cell": {"a": 4.878, "c": 7.935}, "sites": [["Ta", "1a", 0, 0, 0], ["Ta", "1a", 0, 0, 0.3765], ["Ta", "1b", "1/3", "2/3", 0.4952], ["Fe", "1c", "2/3", "1/3", 0.4353], ["Fe", "1c", "2/3", "1/3", 0.9362], ["Fe", "3d", 0.4976, 0.5024, 0.1898], ["Fe", "3d", 0.8351, 0.1649, 0.6821], ["In", "1b", "1/3", "2/3", 0.8745]], "relaxed_in": "r²SCAN", "starting_structure": "a calculated one, made by putting other elements into a structure from the Materials Project or the Crystallography Open Database and relaxing it with the learned potential PET-OMat"}, "values": {"log_moment_slope_with_log_volume": 1.28, "hydrostatic_bulk_modulus_GPa": 174}, "ground_state": {"method": "r²SCAN", "program": "dft", "energy_above_hull_meV_per_atom": 23, "magnetic_order": "ferrimagnetic"}, "notes_on_the_results": {"notes": ["With 2% less and more volume (steps of 0.02 in ln V), and the shape and atoms relaxed, in the same magnetic order, the pressure changes by +3.65 and −3.29 GPa, which is a bulk modulus of 174 GPa. Each 1% of volume changes a by 0.33% and c by 0.33%.", "The integral of the spin density's size, which is 1.93 μB per atom, changes by −2.58% when squeezed and by +2.55% when stretched, so d ln m/d ln V is 1.28. The net moment changes by −0.305 and +0.324 μB per formula unit."]}, "run_times": {"this_property": ["r²SCAN relaxation in a fixed cell, 5 runs (12 atoms, 700 k-points, spin-polarised): from 34 s (3 steps) to 1.9 min (4 steps) on 16 vCPUs, summing to 6.3 min."]}}